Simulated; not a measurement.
{"formula": "BaPd4Bi12", "space_group": "Im-3", "property": "relaxed structure and formation energy", "method": {"name": "r²SCAN+rVV10", "program": "dft", "known_error": "On compounds with a large volume per atom in our tests, it missed measured formation enthalpies by 0.06 eV per atom and volumes by 1.7% on average. Its competing phases and elements may have used any of our builds. Put on one zero, their energies agreed within 0.13 meV per atom in nine of ten, but about one magnetic run in fifty ended in another state."}, "notes": ["A learned potential took the relaxation's first steps, and DFT finished it. No distortion of lower symmetry was looked for, except any that an order of spins or orbitals brings, so the crystal may be unstable against one.", "The values with spin–orbit coupling rest on a further run, with no atom moved. All the others leave it out. In our tests on four compounds of Pb, formation energies lay 0.12 eV per atom below measured enthalpies on average without the coupling, and 0.03 below with it.", "The hull is built from a list of measured and predicted phases of these elements, in the same method. Most of those were relaxed by a learned potential and then loosely by DFT, which in a few left the potential's cell as it was.", "In our tests the cohesive energies of 22 transition metals missed by 0.4 eV per atom on average, and a compound carries its elements' errors in proportion.", "Without spin–orbit coupling, which lowers free atoms of Tl, Pb, Bi and Po, the cohesive energy is too high.", "The states at the Fermi level are averaged over about 0.1 eV.", "The formation energy is relative to bcc Ba, fcc Pd (ferromagnetic in r²SCAN+rVV10, unlike the real metal; the moments lower that metal by about 10 meV per Pd atom) and rhombohedral Bi.", "Our list of phases has no other structure of this formula, so none was compared."], "values": {"formation_energy_eV_per_atom": -0.295, "energy_above_hull_meV_per_atom": 6, "cohesive_energy_eV_per_atom": 3.27, "band_gap_eV": 0.0, "states_at_fermi_level_per_eV_per_atom": 0.57, "unenhanced_sommerfeld_coefficient_mJ_per_K2_per_mol_of_atoms": 1.34, "density_g_per_cm3": 10.45, "volume_Å3_per_atom": 28.71, "magnetic_order": "none", "formation_energy_with_spin_orbit_eV_per_atom": -0.262, "band_gap_with_spin_orbit_eV": 0.0, "states_at_fermi_level_with_spin_orbit_per_eV_per_atom": 0.48, "dimensions_of_bonding": 3, "is_polar": false, "nearest_neighbours_Å": {"Pd–Bi": 2.79, "Ba–Bi": 3.74}, "neighbours": {"Ba": "12 Bi at 3.74 Å", "Pd": "6 Bi at 2.79 Å [octahedron, angles 84 to 96°]", "Bi": "2 Pd at 2.79 Å (126° apart), 2 Bi at 3.14 and 3.18 Å and 1 Ba at 3.74 Å [4 more Bi at 3.72 Å]"}, "lowest_mixture_of_other_formulas": [{"formula": "PdBi2", "space_group": "Fm-3m", "share_of_atoms": 0.706, "formation_energy_eV_per_atom": -0.222, "structure_is_from": "Alexandria"}, {"formula": "BaBi2", "space_group": "P2_1/m", "share_of_atoms": 0.176, "formation_energy_eV_per_atom": -0.817, "structure_is_by_analogy": true}, {"formula": "Bi", "share_of_atoms": 0.118}], "energy_above_that_mixture_meV_per_atom": 6}, "structure": {"cell": {"a": 9.919}, "sites": [["Ba", "2a", 0, 0, 0], ["Pd", "8c", 0.25, 0.25, 0.25], ["Bi", "24g", 0, 0.1601, 0.3417]], "relaxed_in": "r²SCAN+rVV10", "before_relaxation": {"source": "a calculated one from the Alexandria database", "space_group": "Im-3", "cell": {"a": 10.051}, "sites": [["Ba", "2a", 0, 0, 0], ["Pd", "8c", 0.25, 0.25, 0.25], ["Bi", "24g", 0, 0.1608, 0.3416]]}}, "notes_on_the_results": {"notes": ["The PdBi₂ in the mixture lies 8 meV per atom below a measured form, which is in space group C2/m (COD 9012855).", "The relaxed crystal is itself among the listed phases, one from Alexandria.", "No lower state came from starting with parallel or opposed spins."]}, "run_times": {"relaxation_and_ground_state": ["The learned potential PET-MAD, first guess at the structure, which DFT may not use (17 atoms): 14 s on 4 vCPUs (AMD EPYC).", "r²SCAN+rVV10 single point, 2 runs (spin-polarised): 16 s (34 atoms, 32 k-points, light settings) and 35 s (17 atoms, 3×3×3 k-mesh) on 16 vCPUs.", "r²SCAN+rVV10 single point, 6 runs: from 20 s (17 atoms, 4×4×4 k-mesh, spin-polarised, light settings) to 38 s (34 atoms, 32 k-points, spin-polarised, light settings) on 4 vCPUs, summing to 2.8 min.", "r²SCAN+rVV10 relaxation (17 atoms, 5×5×5 k-mesh, 5 steps): 22 s on 4 vCPUs (AMD EPYC).", "r²SCAN+rVV10 single point with band energies (17 atoms, 5×5×5 k-mesh, bands at 35 k-points): 1.7 min on 4 vCPUs (AMD EPYC 7R43).", "r²SCAN+rVV10 single point with density of states (17 atoms, 32 k-points, 256-point k-mesh for the density of states): 28 s on 4 vCPUs (Intel Xeon 6975P-C).", "r²SCAN+rVV10+SOC single point with density of states (17 atoms, 32 k-points, 256-point k-mesh for the density of states): 4 s on one H100 GPU.", "Together these used 36 vCPU-minutes and 4 s of an H100."]}}